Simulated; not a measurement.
{"material": "amorphous HfO₂", "defect": "Si in place of O", "method": "These results are calculated by density functional theory, in the hybrid HSE06 unless a key names another functional. The film is modelled by 6 periodic cells, with no surface, which were chosen from 12 for a low energy and a wide gap. First the learned potential PET-MAD-S 1.6 quenched them from the melt at about 70 K/ps, with springs to keep hot anions from pairing. r²SCAN then aged each by keeping whichever of over 100 local disturbances lowered it, and r²SCAN+rVV10 relaxed it to zero stress. Plain r²SCAN then relaxed its atoms once more. Each site is a random O atom of a cell. The film only relaxes about the defect, and isn't melted or annealed with it, so an impurity that was there during growth may be bonded otherwise. Our plane-wave PAW DFT code relaxed each charge at fixed volume and spin, first in r²SCAN (500 eV) from distorted starts and from the neighbouring charges' structures, and then in HSE06 (450 eV) from the best of those, at Γ. Spin–orbit coupling and zero-point motion are left out. Charged cells have Kumagai and Oba's correction, and vertical levels that of Gake et al., both in our own code, with the film's dielectric constants from perturbation theory in r²SCAN, at Γ in one to three of its cells.", "known_error": "In our tests, mostly on vacancies, H and main-group guests in oxides and nitrides, a site's thermodynamic level in HSE06 moved by 0.05 eV in VASP at the same structures (root mean square), by 0.2 in a cell four times as large, and by 0.2 with 60% more starts, which moved a mean of six sites by 0.1. Most hardly moved, and a few by 1 eV or more. Those starts moved HSE06's vertical levels by 0.4 eV, and formation energies in both HSE06 and r²SCAN by 0.2, apart from two sites in Si₃N₄. Where we compared them, HSE06's gaps of such cells lay from about 1.5 eV under measured ones (SiO₂ and AlN) to about 1 over (Nb₂O₅), so whether a level near an edge is in a real film's gap isn't settled.", "check_against_measurements": "In HSE06, eleven vertical levels in amorphous oxides were 0.9 eV from measured absorption, photoemission and detrapping energies (root mean square), which misses our bar of 0.6, though an absorption also has the attraction that these leave out. The error in a change was 1.2 eV, against 2.1 for predicting none. HSE06's thermodynamic levels in two silicate glasses failed against redox potentials in melts: under 80% of pairs were in order, and changes were worse than predicting none. A melt compensates each charge and these cells don't, and the errors follow the defect's charge, by about 1 eV for each unit.", "definitions": "A level is the Fermi level at which two relaxed charges are equal in energy, whatever barrier lies between them. A vertical level keeps the atoms of its first charge, and has no attraction between electron and hole. Each method's edges are its own highest filled and lowest empty levels of the same cell with nothing added. They can be tail states, and they and the film's own traps can lie on the miscoordinated atoms that a fast quench leaves. U is the level at which a charge gains an electron less that at which it loses one. It is given only at sites where every carrier is on or beside the defect, so its mean needn't be the difference of the mean levels. A carrier counts as spread if under about half of it lies in a sphere of 15 atoms' volume. So small a cell can't hold a shallow, hydrogen-like state. A state with no unpaired electron is spin-restricted. Each method has its own state of each charge, which is the lowest that it found, except that one with a spread carrier has to be 0.7 eV lower to count, and one with a carrier trapped elsewhere 0.5 eV. Charges that weren't tried can be lower, as the film itself can trap further carriers. A bond is any contact within 0.45 Å of the covalent radii's sum that no third atom bridges at over 80°. Formation energies have the Fermi level at the method's own valence edge, and exchange atoms with Si and O₂ molecules. They leave out what the glass itself gained, where undoing the defect shows a gain. An atom's spin or share is that in its Voronoi cell.", "charges_tried": ["+2", "+1", "0", "−1", "−2"], "site": "5 of 6", "place_angstrom": [5.77, 3.83, 1.31], "bonds_of_the_O_that_was_there_in_r2scan": "Hf at 2.01, Hf at 2.11, Hf at 2.49 Å", "the_host_cells_atoms_by_number_of_bonds_in_r2scan": {"Hf": {"5": 1, "6": 17, "7": 16, "8": 1, "9": 1}, "O": {"2": 2, "3": 48, "4": 22}}, "structure_before_relaxing_made_from_the_r2scan_host": {"lattice_angstrom": [[11.121, 0.202, -0.323], [0.203, 11.042, -0.149], [-0.323, -0.149, 10.817]], "positions_angstrom": {"Hf1": [4.98, 5.27, 3.17], "Hf2": [10.66, 5.91, 9.07], "Hf3": [10.78, 9.32, 4.62], "Hf4": [8.72, 0.39, 9.89], "Hf5": [2.32, 7.56, 9.04], "Hf6": [1.1, 0.61, 3.82], "Hf7": [5.89, 2.84, 9.09], "Hf8": [9.4, 3.11, 7.99], "Hf9": [2.0, 3.44, 8.98], "Hf10": [10.93, 4.09, 4.29], "Hf11": [3.6, 10.79, 1.56], "Hf12": [7.27, 9.58, 3.83], "Hf13": [7.41, 6.51, 8.43], "Hf14": [3.95, 2.83, 0.96], "Hf15": [3.06, 3.45, 5.33], "Hf16": [5.07, 8.08, 0.46], "Hf17": [4.77, 7.04, 6.09], "Hf18": [9.9, 5.91, 1.85], "Hf19": [1.32, 6.04, 6.31], "Hf20": [1.15, 1.34, 0.29], "Hf21": [9.69, 2.65, 1.61], "Hf22": [2.74, 8.35, 3.7], "Hf23": [10.43, 8.99, 8.41], "Hf24": [6.66, 0.23, 1.15], "Hf25": [2.11, 5.66, 0.87], "Hf26": [8.87, 1.4, 5.24], "Hf27": [3.83, 10.67, 5.91], "Hf28": [0.79, 0.04, 7.75], "Hf29": [7.2, 9.42, 6.94], "Hf30": [5.41, 1.33, 4.02], "Hf31": [8.52, 8.48, 0.38], "Hf32": [6.93, 5.32, 0.62], "Hf33": [4.43, 10.72, 9.2], "Hf34": [6.43, 3.91, 5.71], "Hf35": [0.59, 8.79, 1.26], "Hf36": [8.18, 6.65, 5.09], "O37": [8.67, 4.35, 1.07], "O38": [10.14, 7.97, 1.64], "O39": [5.57, 1.1, 10.1], "O40": [9.6, 5.77, 3.84], "O41": [1.12, 7.64, 5.08], "O42": [0.56, 7.69, 10.29], "O43": [5.56, 6.47, 1.66], "O44": [5.19, 10.17, 0.38], "O45": [9.01, 8.42, 4.2], "O46": [1.25, 2.38, 4.8], "O47": [3.94, 3.25, 9.78], "O48": [5.96, 7.8, 7.59], "O49": [0.91, 9.47, 3.23], "O50": [6.46, 4.76, 9.46], "O51": [1.7, 5.43, 9.55], "O52": [2.92, 0.15, 7.9], "O53": [0.31, 6.98, 7.92], "O54": [10.58, -0.02, 9.11], "O55": [3.12, 10.57, 3.61], "O56": [3.07, 6.75, 7.3], "O57": [9.07, 7.45, 9.44], "O58": [3.5, 6.95, 0.02], "O59": [9.49, 2.67, 3.74], "O60": [3.82, 1.52, 5.39], "O61": [0.0, 3.83, 8.78], "O62": [4.81, 3.33, 3.99], "O63": [5.56, 10.47, 4.6], "O64": [1.73, 7.18, 2.15], "O65": [0.06, 5.55, 0.54], "O66": [4.97, 1.23, 2.02], "O67": [7.13, 9.21, 1.81], "O68": [4.55, 5.03, 5.66], "O69": [10.21, 1.58, 6.78], "O70": [8.44, 3.38, 6.28], "O71": [6.57, 8.01, 5.03], "O72": [6.51, 7.24, 10.26], "O73": [10.36, 2.31, -0.39], "O74": [5.53, 10.49, 7.42], "O75": [10.8, 5.14, 6.0], "O76": [7.87, 2.03, 8.84], "O77": [2.0, 3.34, 0.27], "O78": [7.16, 0.42, 3.14], "O79": [8.53, 7.67, 6.91], "O80": [7.39, 10.06, 10.35], "O81": [1.75, 4.89, 4.66], "O82": [3.7, 8.69, 5.56], "O83": [8.36, -1.0, 8.35], "O84": [6.99, 5.67, 6.59], "O85": [2.42, 1.56, 2.18], "O86": [3.38, 4.58, 2.01], "O87": [4.05, 6.82, 4.01], "O88": [1.18, 1.61, 9.02], "O89": [6.84, 5.29, 4.09], "O90": [3.92, 8.78, 2.04], "O91": [2.39, 3.99, 7.09], "O92": [8.87, 5.04, 8.53], "O93": [8.27, 1.39, 0.86], "O94": [10.12, 9.84, -0.04], "O95": [8.08, 10.58, 5.48], "O96": [11.11, 1.24, 1.8], "O97": [1.44, 9.28, 8.47], "O98": [1.82, 10.35, 0.72], "O99": [5.49, 3.0, 7.24], "O100": [10.67, 9.74, 6.53], "O101": [1.69, 10.79, 5.66], "O102": [6.91, 2.06, 5.01], "O103": [10.45, 11.26, 4.11], "O104": [3.31, 0.96, -0.1], "O105": [8.13, 6.72, 1.45], "O106": [3.96, 8.71, 9.39], "O107": [11.02, 4.19, 2.27], "Si108": [5.77, 3.83, 1.31]}}, "gap_in_hse06_ev": 5.72, "gap_in_r2scan_ev": 4.56, "levels": [{"charges": "+2/+1", "above_valence_edge_in_hse06_ev": 4.18, "below_conduction_edge_in_hse06_ev": 1.54, "above_valence_edge_in_r2scan_ev": 3.3}, {"charges": "+1/0", "above_valence_edge_in_hse06_ev": 3.29, "below_conduction_edge_in_hse06_ev": 2.43, "above_valence_edge_in_r2scan_ev": 2.55}, {"charges": "0/−1", "above_valence_edge_in_hse06_ev": 4.63, "below_conduction_edge_in_hse06_ev": 1.09, "above_valence_edge_in_r2scan_ev": 3.77}, {"charges": "−1/−2", "above_valence_edge_in_hse06_ev": 3.44, "below_conduction_edge_in_hse06_ev": 2.28, "above_valence_edge_in_r2scan_ev": 2.68}, {"charges": "+2/0", "above_valence_edge_in_hse06_ev": 3.73, "below_conduction_edge_in_hse06_ev": 1.98, "above_valence_edge_in_r2scan_ev": 2.92}, {"charges": "0/−2", "above_valence_edge_in_hse06_ev": 4.03, "below_conduction_edge_in_hse06_ev": 1.69, "above_valence_edge_in_r2scan_ev": 3.23}], "vertical_levels": [{"from_charge": "+1", "to_charge": "+2", "above_valence_edge_in_hse06_ev": 1.94, "below_conduction_edge_in_hse06_ev": 3.78}, {"from_charge": "+1", "to_charge": "0", "above_valence_edge_in_hse06_ev": 4.18, "below_conduction_edge_in_hse06_ev": 1.54}, {"from_charge": "0", "to_charge": "+1", "above_valence_edge_in_hse06_ev": 2.39, "below_conduction_edge_in_hse06_ev": 3.33}, {"from_charge": "0", "to_charge": "−1", "above_valence_edge_in_hse06_ev": 5.69, "below_conduction_edge_in_hse06_ev": 0.03}, {"from_charge": "−1", "to_charge": "0", "above_valence_edge_in_hse06_ev": 2.28, "below_conduction_edge_in_hse06_ev": 3.44}, {"from_charge": "−1", "to_charge": "−2", "above_valence_edge_in_hse06_ev": 4.53, "below_conduction_edge_in_hse06_ev": 1.19}, {"from_charge": "−2", "to_charge": "−1", "above_valence_edge_in_hse06_ev": 2.5, "below_conduction_edge_in_hse06_ev": 3.22}], "u_by_charge_in_hse06_ev": {"+1": -0.89, "0": 1.34, "−1": -1.19}, "states_in_hse06": [{"charge": "+2", "unpaired_electrons": 0, "carriers": "on or beside the defect", "lowest_of_the_charges_tried_at_fermi_levels": "below 3.73 eV", "formation_energy_in_r2scan_ev": 1.51, "correction_included_in_hse06_ev": 0.39, "bonds_of_the_added_Si": "O at 1.71, O at 1.75, Hf at 2.84, Hf at 3.30 Å", "new_bonds_between_anions": ["O37–Si108 at 1.71 Å", "O89–Si108 at 1.75 Å"], "unpaired_electrons_tried_in_either_method": [0, 2], "starts": {"HSE06": 1, "r²SCAN": 14}, "largest_force_ev_per_angstrom": 0.021, "relaxed_positions_of_atoms_that_moved_over_0.15_angstrom": {"Hf1": [4.8, 5.24, 3.2], "Hf10": [10.73, 4.16, 4.28], "Hf14": [3.73, 2.81, 1.18], "Hf15": [2.92, 3.39, 5.23], "Hf18": [10.36, 6.24, 1.92], "Hf20": [1.08, 1.31, 0.16], "Hf22": [2.77, 8.49, 3.84], "Hf25": [2.04, 5.68, 0.7], "Hf32": [6.94, 5.51, 0.66], "Hf34": [6.55, 3.87, 5.87], "Hf36": [8.64, 6.69, 5.33], "O37": [8.01, 3.94, 1.47], "O38": [10.01, 8.28, 1.77], "O40": [9.43, 5.75, 3.64], "O43": [5.62, 6.54, 1.78], "O45": [9.14, 8.42, 4.32], "O47": [3.97, 3.24, 9.96], "O60": [3.93, 1.63, 5.46], "O61": [0.06, 3.9, 8.52], "O62": [4.19, 3.2, 3.49], "O64": [1.25, 6.94, 2.13], "O65": [-0.02, 5.39, 0.43], "O66": [4.87, 1.12, 1.96], "O68": [4.67, 4.95, 5.42], "O73": [10.32, 2.47, -0.43], "O75": [10.46, 5.62, 5.82], "O79": [8.66, 7.76, 7.05], "O81": [1.54, 4.9, 4.69], "O84": [7.16, 5.71, 6.44], "O86": [3.41, 4.78, 1.79], "O89": [6.69, 4.5, 3.78], "O90": [3.65, 8.73, 1.98], "O94": [10.16, 9.73, -0.25], "O99": [5.53, 3.12, 7.38], "O102": [6.83, 2.02, 5.14], "O105": [8.62, 6.43, 0.98], "Si108": [6.72, 3.39, 2.43]}}, {"charge": "+1", "unpaired_electrons": 1, "carriers": "on or beside the defect", "formation_energy_in_r2scan_ev": 4.8, "correction_included_in_hse06_ev": 0.17, "bonds_of_the_added_Si": "O at 1.68, Hf at 2.57, Hf at 2.68, Hf at 2.96, Hf at 3.01 Å", "new_bonds_between_anions": ["O93–Si108 at 1.68 Å"], "atoms_with_most_spin": [{"atom": "Si108", "spin": 0.5}], "unpaired_electrons_tried_in_either_method": [1, 3], "starts": {"HSE06": 2, "r²SCAN": 19}, "largest_force_ev_per_angstrom": 0.036, "relaxed_positions_of_atoms_that_moved_over_0.15_angstrom": {"Hf3": [10.75, 9.16, 4.4], "Hf4": [8.49, 0.7, 9.45], "Hf7": [5.86, 3.04, 9.16], "Hf8": [9.38, 3.57, 7.47], "Hf9": [1.86, 3.27, 8.99], "Hf10": [10.76, 3.9, 4.5], "Hf13": [7.32, 6.68, 8.44], "Hf14": [3.81, 2.7, 0.97], "Hf18": [10.11, 6.03, 2.0], "Hf20": [1.05, 1.35, 0.42], "Hf21": [9.66, 2.8, 1.65], "Hf23": [10.09, 8.96, 8.19], "Hf24": [6.75, 0.29, 1.27], "Hf25": [2.23, 5.73, 0.75], "Hf26": [8.79, 1.17, 4.92], "Hf28": [0.76, -0.13, 7.75], "Hf29": [6.96, 9.44, 6.86], "Hf30": [5.54, 1.34, 4.18], "Hf31": [8.81, 8.69, 0.37], "Hf32": [7.22, 5.69, 0.59], "Hf34": [6.32, 4.03, 5.7], "Hf35": [0.83, 8.75, 1.15], "Hf36": [8.19, 6.49, 5.21], "O37": [8.91, 4.62, 0.99], "O38": [10.32, 8.21, 1.71], "O39": [6.02, 0.99, 9.86], "O40": [9.8, 5.82, 4.03], "O42": [0.95, 7.32, 10.5], "O44": [5.39, 10.23, 0.33], "O45": [8.95, 8.28, 4.16], "O47": [3.85, 3.11, 9.74], "O48": [5.81, 7.95, 7.68], "O50": [6.46, 5.01, 9.47], "O51": [1.68, 5.27, 9.43], "O54": [10.01, 0.1, 8.35], "O58": [3.73, 6.81, -0.22], "O59": [9.27, 2.65, 3.63], "O61": [-0.21, 3.68, 9.03], "O62": [5.03, 3.35, 3.98], "O64": [1.87, 7.1, 2.2], "O65": [0.16, 5.52, 0.67], "O66": [4.99, 1.14, 2.2], "O68": [4.39, 5.04, 5.49], "O69": [10.05, 2.16, 6.13], "O70": [8.37, 4.4, 5.86], "O72": [6.65, 7.54, 10.31], "O73": [10.13, 1.95, -0.24], "O74": [5.44, 10.65, 7.34], "O75": [10.87, 4.87, 6.3], "O76": [7.94, 2.45, 8.52], "O78": [7.31, 0.43, 3.31], "O80": [8.23, 10.63, 10.99], "O81": [1.61, 4.84, 4.78], "O83": [7.89, -1.19, 8.59], "O84": [6.55, 5.87, 6.67], "O86": [3.57, 4.59, 1.85], "O87": [4.22, 6.95, 3.96], "O88": [1.01, 1.39, 9.14], "O89": [6.79, 5.5, 4.11], "O90": [3.87, 8.78, 1.88], "O91": [2.39, 3.66, 7.12], "O92": [8.85, 5.29, 8.36], "O93": [7.62, 2.23, 1.39], "O94": [10.56, 9.56, -0.51], "O95": [8.14, 10.44, 5.48], "O96": [11.11, 1.39, 1.91], "O97": [1.18, 9.25, 8.65], "O99": [5.44, 3.25, 7.31], "O100": [10.72, 9.58, 6.31], "O102": [6.98, 2.1, 5.33], "O103": [10.48, 11.11, 3.95], "O105": [8.39, 6.96, 1.52], "O106": [3.83, 8.85, 9.44], "O107": [10.95, 4.16, 2.45], "Si108": [6.39, 3.37, 1.29]}}, {"charge": "0", "unpaired_electrons": 0, "carriers": "on or beside the defect", "lowest_of_the_charges_tried_at_fermi_levels": "above 3.73 eV and below 4.03 eV", "formation_energy_in_r2scan_ev": 7.35, "bonds_of_the_added_Si": "O at 1.74, Hf at 2.51, Hf at 2.65, Hf at 2.82, Hf at 2.89 Å", "new_bonds_between_anions": ["O93–Si108 at 1.74 Å"], "unpaired_electrons_tried_in_either_method": [0, 2], "starts": {"HSE06": 2, "r²SCAN": 26}, "largest_force_ev_per_angstrom": 0.023, "relaxed_positions_of_atoms_that_moved_over_0.15_angstrom": {"Hf1": [5.11, 5.27, 3.01], "Hf3": [10.74, 9.18, 4.37], "Hf4": [8.5, 0.7, 9.46], "Hf7": [5.86, 3.05, 9.23], "Hf8": [9.37, 3.59, 7.47], "Hf9": [1.85, 3.26, 9.02], "Hf10": [10.77, 3.9, 4.51], "Hf13": [7.32, 6.72, 8.42], "Hf14": [3.83, 2.71, 1.01], "Hf18": [10.1, 6.03, 1.99], "Hf19": [1.18, 6.11, 6.31], "Hf20": [1.07, 1.34, 0.43], "Hf21": [9.66, 2.8, 1.64], "Hf23": [10.08, 8.97, 8.17], "Hf24": [6.75, 0.33, 1.27], "Hf25": [2.22, 5.73, 0.73], "Hf26": [8.79, 1.19, 4.91], "Hf28": [0.76, -0.13, 7.74], "Hf29": [6.94, 9.46, 6.83], "Hf30": [5.53, 1.37, 4.18], "Hf31": [8.79, 8.68, 0.37], "Hf32": [7.25, 5.64, 0.48], "Hf34": [6.28, 4.05, 5.76], "Hf35": [0.81, 8.76, 1.14], "Hf36": [8.18, 6.49, 5.19], "O37": [8.96, 4.61, 0.94], "O38": [10.31, 8.22, 1.71], "O39": [6.02, 0.99, 9.87], "O40": [9.8, 5.83, 4.03], "O42": [0.93, 7.33, 10.49], "O43": [5.68, 6.48, 1.48], "O44": [5.4, 10.23, 0.32], "O45": [8.95, 8.3, 4.14], "O47": [3.84, 3.12, 9.78], "O48": [5.79, 7.98, 7.64], "O49": [1.05, 9.45, 3.16], "O50": [6.42, 5.08, 9.36], "O51": [1.68, 5.28, 9.42], "O52": [2.84, 0.01, 7.94], "O54": [9.99, 0.1, 8.33], "O56": [2.9, 6.74, 7.22], "O58": [3.72, 6.83, -0.23], "O59": [9.28, 2.67, 3.63], "O61": [-0.22, 3.69, 9.04], "O62": [4.94, 3.38, 4.08], "O65": [0.16, 5.54, 0.67], "O66": [4.97, 1.11, 2.22], "O68": [4.35, 5.03, 5.71], "O69": [10.04, 2.17, 6.13], "O70": [8.37, 4.41, 5.87], "O72": [6.67, 7.6, 10.28], "O73": [10.14, 1.93, -0.24], "O74": [5.43, 10.67, 7.34], "O75": [10.87, 4.88, 6.31], "O76": [7.96, 2.45, 8.55], "O78": [7.31, 0.44, 3.31], "O80": [8.22, 10.62, 10.98], "O81": [1.61, 4.84, 4.83], "O83": [7.88, -1.18, 8.56], "O84": [6.58, 5.91, 6.64], "O86": [3.51, 4.6, 1.86], "O87": [4.19, 6.84, 3.94], "O88": [1.0, 1.37, 9.16], "O89": [6.76, 5.5, 4.12], "O91": [2.39, 3.48, 7.15], "O92": [8.85, 5.31, 8.36], "O93": [7.65, 2.21, 1.39], "O94": [10.54, 9.58, -0.52], "O96": [11.11, 1.38, 1.91], "O97": [1.17, 9.26, 8.65], "O99": [5.48, 3.22, 7.35], "O100": [10.74, 9.58, 6.29], "O102": [6.98, 2.13, 5.31], "O103": [10.48, 11.14, 3.94], "O105": [8.38, 6.94, 1.5], "O106": [3.83, 8.86, 9.43], "O107": [10.95, 4.18, 2.46], "Si108": [6.39, 3.4, 1.22]}}, {"charge": "−1", "unpaired_electrons": 1, "carriers": "on or beside the defect", "formation_energy_in_r2scan_ev": 11.13, "correction_included_in_hse06_ev": 0.02, "bonds_of_the_added_Si": "Hf at 2.56, Hf at 2.87, Hf at 2.90, Hf at 2.94, Hf at 3.04, Hf at 3.07 Å", "atoms_with_most_spin": [{"atom": "Si108", "spin": 0.49}, {"atom": "Hf14", "spin": 0.13, "from_the_added_atom_angstrom": 2.9, "bonds": "O at 2.06, O at 2.08, O at 2.12, O at 2.17, O at 2.21, O at 2.30, O at 2.55, Si at 2.87 Å"}], "other_minima": [{"uncorrected_energy_over_this_in_hse06_ev": 0.16, "unpaired_electrons": 1}], "unpaired_electrons_tried_in_either_method": [1], "starts": {"HSE06": 2, "r²SCAN": 17}, "largest_force_ev_per_angstrom": 0.025, "relaxed_positions_of_atoms_that_moved_over_0.15_angstrom": {"Hf7": [5.89, 2.87, 9.4], "Hf8": [9.45, 3.05, 8.16], "Hf14": [3.73, 2.77, 1.14], "Hf32": [7.01, 5.5, 0.59], "Hf34": [6.49, 3.9, 6.02], "O37": [8.81, 4.48, 0.92], "O47": [3.89, 3.19, 9.92], "O60": [3.93, 1.59, 5.47], "O62": [4.3, 3.23, 3.58], "O66": [4.84, 1.08, 2.02], "O68": [4.6, 4.86, 5.52], "O70": [8.43, 3.3, 6.43], "O86": [3.5, 4.71, 1.79], "O93": [8.55, 1.03, 0.94], "O94": [10.17, 9.74, -0.18], "O99": [5.54, 3.09, 7.49], "O102": [6.85, 2.25, 4.96], "Si108": [6.52, 3.2, 1.6]}}, {"charge": "−2", "unpaired_electrons": 0, "lowest_of_the_charges_tried_at_fermi_levels": "above 4.03 eV", "formation_energy_in_r2scan_ev": 13.81, "correction_included_in_hse06_ev": 0.16, "bonds_of_the_added_Si": "Hf at 2.52, Hf at 2.75, Hf at 2.87, Hf at 2.87, Hf at 3.02, Hf at 3.10, Hf at 3.16 Å", "other_minima": [{"uncorrected_energy_over_this_in_hse06_ev": 0.21, "unpaired_electrons": 0}], "unpaired_electrons_tried_in_either_method": [0], "starts": {"HSE06": 2, "r²SCAN": 12}, "largest_force_ev_per_angstrom": 0.037, "relaxed_positions_of_atoms_that_moved_over_0.15_angstrom": {"Hf1": [5.14, 5.23, 3.07], "Hf7": [5.9, 2.85, 9.29], "Hf14": [3.86, 2.67, 0.98], "Hf21": [9.48, 2.75, 1.59], "Hf32": [7.15, 5.4, 0.51], "Hf34": [6.41, 3.92, 5.88], "O37": [9.02, 4.58, 0.73], "O39": [5.54, 0.98, 10.0], "O43": [5.61, 6.39, 1.51], "O62": [4.79, 3.46, 4.16], "O65": [0.2, 5.63, 0.59], "O66": [4.79, 1.03, 2.08], "O68": [4.56, 5.04, 5.97], "O70": [8.43, 3.29, 6.42], "O84": [7.17, 5.64, 6.6], "O89": [6.8, 5.4, 4.21], "O93": [8.54, 1.05, 0.94], "O94": [10.16, 9.75, -0.16], "O96": [11.05, 1.42, 1.82], "O99": [5.54, 2.99, 7.39], "Si108": [6.5, 3.2, 1.56]}}]}